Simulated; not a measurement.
{"formula": "Sr2In3Bi2", "space_group": "C2/m", "property": "optical response and colour of a metal", "method": {"name": "r²SCAN+rVV10", "program": "dft", "known_error": "In our tests on 21 metals, its reflectance near 633 nm missed the measured one by 4 percentage points in the median, but by 19 to 28 in copper, TiN and AuAl₂, and in an earlier test by 38 in VN."}, "notes": ["The spectrum is that of independent particles, without local fields or spin–orbit coupling. The free electrons' damping isn't calculated, but taken as 0.1 eV. The transitions between bands are smeared by 0.1 eV, and their lifetimes, which would smooth peaks and dips, are left out.", "A reflectance is a flat surface's at normal incidence, and the colour is that of its mirror reflection in daylight. They and ε are means over polarisations. The film is free-standing and has that mean ε, and the sunlight is AM1.5G. The sphere is far smaller than the wavelength, and a value for a range is a mean over photon energy. The dip is the lowest clear local minimum from 390 to 750 nm, and its place is only rough.", "The lowest plasmon is taken as the first energy at which ε₁ rises through zero with an ε₂ under 2, or under 5 if that zero is sharp. The strongest peak of energy loss can lie far higher. Over 8 eV ε₁ often grazes zero, so the plasmon can be many eV wide, and another zero could have counted. Its energy hasn't been tested against measurement."], "structure": {"cell": {"a": 11.751, "b": 5.241, "c": 7.387, "beta": 102.91}, "sites": [["Sr", "4i", 0.3641, 0, 0.24], ["In", "2a", 0, 0, 0], ["In", "4i", 0.0958, 0, 0.4067], ["Bi", "4i", 0.3379, 0, 0.7562]], "relaxed_in": "r²SCAN+rVV10", "starting_structure": "a calculated one from the Alexandria database"}, "values": {"unscreened_plasma_energy_of_free_electrons_eV": 3.86, "least_unscreened_plasma_energy_over_polarisations_eV": 2.32, "polarisation_of_plasmon_and_onset": "in the direction in which the crystal conducts best", "lowest_plasmon_eV": 11.04, "interband_onset_eV": null, "reflectance_percent": {"450 nm": 55, "550 nm": 54, "633 nm": 55, "650 nm": 55}, "permittivity_at_633_nm": {"ε1": -3.0, "ε2": 20}, "dip_in_reflectance": {"wavelength_nm": 520, "reflectance_percent": 53}, "interband_ε2": {"0.5 eV": 45, "0.75 eV": 36, "1 eV": 37, "1.25 eV": 29, "1.5 eV": 24, "2 eV": 19, "3 eV": 16, "5 eV": 4.6}, "plasmonic_quality_−ε1/ε2_at_633_nm": 0.15, "colour_CIELAB": {"L*": 79, "a*": 2, "b*": -1, "C*": 2}, "sunlight_absorbed_by_an_opaque_piece_percent": 42, "daylight_through_a_10_nm_film_percent": 26, "width_of_hyperbolic_range_eV": 0.0, "absorption_of_a_small_sphere_in_water_um2_per_um3": {"400 to 700 nm": 14, "700 to 1350 nm": 4.9}, "mean_interband_ε2_from_800_to_2500_nm": 33}, "ground_state": {"method": "r²SCAN+rVV10", "program": "dft", "energy_above_hull_meV_per_atom": 114, "magnetic_order": "none"}, "notes_on_the_results": {"notes": ["The free electrons' plasma energy is 3.86 eV (4.7 at 47° from a, 4.2 along b and 2.3 at 34° from c). The plasmon is given for light polarised in the direction in which the crystal conducts best. That polarisation's ε₁ first rises through zero at 0.87 eV, but with an ε₂ of 41 that is too damped to count as a plasmon. The lowest zero that is sharp, or has little loss, is the plasmon at 11.04 eV.", "For light polarised in the direction in which the crystal conducts best, the ε₂ of the transitions between bands is already over 1 at 0.3 eV, the lowest energy that is looked at, so no onset is given. A clear window, in which it stays under 1 just above the plasmon, is looked for only where the plasmon lies under 5 eV.", "At 633 nm, by axis, ε is −7.6 + 23i along b, −7.5 + 24i at 39° from c and 6.1 + 12i at 26° from a. Depending on the polarisation, the reflectance runs from 40 to 63%, a contrast of 23 points.", "The absorption of a small sphere of it in water has no strong, clear peak between 0.5 and 5 eV, but rises to 120 μm² per μm³ by 5 eV. The sphere's plasmon needs ε₁ near −3.5 and a small ε₂.", "From 0.41 eV to 3.17 eV, ε₁ is negative for one polarisation and positive for another. But to count as hyperbolic it has to be larger in size than ε₂ in both, and no such range is 0.05 eV wide. Within that stretch it comes nearest at 2.24 eV, where ε is −9.2 + 18i at 42° from c and 7.6 + 11i at 29° from a."]}, "run_times": {"this_property": ["r²SCAN+rVV10 single point with independent-particle optics (7 atoms, 288 k-points, 144-point k-mesh for the optics, 116 bands, k·p interpolation between the k-points): 48 s on 16 vCPUs (Intel Xeon)."]}}